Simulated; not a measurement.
{"formula": "Mg8PtAg2", "space_group": "C2/m", "property": "plasma frequency and Fermi velocity", "method": {"name": "r²SCAN", "program": "The DFT code and BoltzTraP2 26.3.1", "known_error": "In our tests on 28 metals, its plasma frequencies missed the measured ones by 13% in the median and were mostly too high, most of all in the magnets Fe and FeSn, at 1.7 and 2.6 times the measured."}, "notes": ["BoltzTraP2 interpolated the bands from 2093 irreducible k-points. The sums over the Fermi surface are at 300 K, without spin–orbit coupling. The plasma frequency is Drude's, unscreened. All electrons are taken to have one mean free path λ, which isn't calculated. Correlations that make electrons heavier are left out."], "structure": {"cell": {"a": 15.223, "b": 4.64, "c": 6.606, "beta": 112.73}, "sites": [["Mg", "4i", 0.1075, 0, 0.4272], ["Mg", "4i", 0.1604, 0, 0.9253], ["Mg", "4i", 0.3174, 0, 0.756], ["Mg", "4i", 0.4807, 0, 0.221], ["Pt", "2a", 0, 0, 0], ["Ag", "4i", 0.3175, 0, 0.3273]], "relaxed_in": "r²SCAN", "starting_structure": "a calculated one from the Alexandria database"}, "values": {"plasma_frequency_eV": 5.97, "rms_fermi_velocity_1e5_m_per_s": 8.99, "resistivity_times_mean_free_path_1e-16_ohm_m2": 13.2, "lowest_plasma_frequency_eV": 5.22, "highest_plasma_frequency_eV": 6.35, "resistivity_times_mean_free_path_along_best_axis_1e-16_ohm_m2": 12.0, "resistivity_times_mean_free_path_along_worst_axis_1e-16_ohm_m2": 16.1}, "ground_state": {"method": "r²SCAN", "program": "dft", "energy_above_hull_meV_per_atom": 39, "magnetic_order": "none"}, "notes_on_the_results": {"notes": ["The plasma frequency is 6.35 eV at 9° from the normal to the ab plane, 6.28 along b and 5.22 at 9° from a, with a root mean square of 5.97. On their own k-mesh, these sums have 0.33 states per eV and atom at the Fermi level.", "The resistivity times λ is 12.0 × 10⁻¹⁶ Ω m² along b, 12.1 at 9° from c and 16.1 at 9° from the normal to the bc plane, with a harmonic mean of 13.2."]}, "run_times": {"this_property": ["r²SCAN single point with band energies, 8 runs (11 atoms, 243 k-points): from 12 s (bands at 102 k-points) to 28 s (bands at 1,046 k-points) on 16 vCPUs (AMD EPYC), summing to 2.5 min.", "BoltzTraP2, band interpolation and Boltzmann transport, 4 runs (11 atoms, 7 bands): from 11 s (768 irreducible k-points) to 29 s (2,093 irreducible k-points) on 4 vCPUs (AMD EPYC), summing to 66 s.", "Together these used 44 vCPU-minutes."]}}